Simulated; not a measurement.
{"formula": "Ti5AgSn3", "space_group": "P6_3/mcm", "property": "electric field gradients and quadrupole couplings", "method": {"name": "r²SCAN", "program": "dft", "known_error": "In our tests on 74 crystals, none a known magnet or with a U, 83 quadrupole couplings lay typically 10% from the measured ones, but small ones can be far off, and in four salts with nearly degenerate d orbitals Fe's Mössbauer splittings were mostly 1.6 to 3 times too large."}, "notes": ["The gradients are for atoms at rest. Vzz is the tensor's principal value of largest size. A coupling is the size of eQVzz/h, for the isotope's tabulated quadrupole moment Q (Stone, IAEA, INDC(NDS)-0833, 2021). A site's number counts its element's sites in the structure's order.", "Spin–orbit coupling is left out, which can move the gradients at and beside Sn. In our tests it moved some heavy elements' by next to nothing, and Bi's in Bi₂Se₃ by over half.", "The gradients are those of the magnetic state, whose order, uneven filling of the orbitals or slight distortion can give a site a gradient or an asymmetry that the structure's symmetry forbids. Where it makes a site's atoms differ, the largest is given. An NQR line leaves out the hyperfine field of that order, which would split it.", "The remaining notes are on the crystal's structure and ground state.", "r²SCAN can give a metal moments that are too large, or that the real one lacks, and can choose the wrong order."], "caution": "Some of these results are doubtful; see the notes after them.", "values": {"sites": {"Ti1": {"Vzz_1e21_V_per_m2": -1.47, "asymmetry": 0.0, "Vzz_axis": "along c (towards a neighbouring Ti)", "isotope": "49Ti", "quadrupole_coupling_size_MHz": 8.81, "highest_NQR_line_MHz": 1.89}, "Ti2": {"Vzz_1e21_V_per_m2": -1.37, "asymmetry": 0.65, "Vzz_axis": "at right angles to c", "isotope": "49Ti", "quadrupole_coupling_size_MHz": 8.18, "highest_NQR_line_MHz": 1.68}, "Ag": {"Vzz_1e21_V_per_m2": -2.77, "asymmetry": 0.0}, "Sn": {"Vzz_1e21_V_per_m2": 5.46, "asymmetry": 0.79}}}, "structure": {"cell": {"a": 8.264, "c": 5.633}, "sites": [["Ti", "4d", "1/3", "2/3", 0], ["Ti", "6g", 0.289, 0, 0.25], ["Ag", "2b", 0, 0, 0], ["Sn", "6g", 0.6256, 0, 0.25]], "relaxed_in": "r²SCAN", "starting_structure": "a calculated one from the Materials Project"}, "ground_state": {"method": "r²SCAN", "program": "dft", "energy_above_hull_meV_per_atom": 19, "magnetic_order": "ferromagnetic", "kind_of_order_is_decided_in_this_method": false}, "notes_on_the_results": {"notes": ["At Ag and Sn, a coarser mesh of k-points may change the gradient by up to a quarter, or by 0.04 × 10²¹ V/m² where it is small.", "The remaining notes are on the crystal's structure and ground state.", "The magnetic order is undecided, since the lowest states are too close to rank with confidence."]}, "run_times": {"this_property": ["r²SCAN single point with electric field gradients, 2 runs (18 atoms, spin-polarised): 50 s (324 k-points) and 89 s (768 k-points) on 16 vCPUs (AMD EPYC)."]}}